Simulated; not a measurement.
{"formula": "Ba2AlV2F11", "space_group": "P3_2", "property": "magnetic ground state among collinear orders", "method": {"name": "r²SCAN+U (U = 1 eV on V)", "program": "dft", "known_error": "On oxides and halides with a U in our tests, it told rightly whether a magnet has a net moment or is an antiferromagnet in 158 of 184, missed measured ordered moments by 0.3 μB on average, and gave an order to 10 of 11 that really have none. Its competing phases and elements may have used any of our builds. Put on one zero, their energies agreed within 0.13 meV per atom in nine of ten, but about one magnetic run in fifty ended in another state."}, "notes": ["The moments are spins alone, and a site's is that within a sphere whose radius is about 0.4 of its atom's shortest bond.", "A label such as V1 counts that element's sites, in the structure's order.", "In our tests on five chlorides and bromides, the gap in r²SCAN with a U was up to 1.5 eV too narrow. We have tested no fluoride, whose gap may be several eV too narrow."], "caution": "Some of these results are doubtful; see the notes after them.", "structure": {"cell": {"a": 7.365, "c": 14.222}, "sites": [["Ba", "3a", 0.0089, 0.1352, 0], ["Ba", "3a", 0.1604, 0.5201, 0.5319], ["Al", "3a", 0.4977, 0.1667, 0.1271], ["V", "3a", 0.0125, 0.6747, 0.1193], ["V", "3a", 0.4406, 0.1542, 0.6111], ["F", "3a", -0.0124, 0.6011, 0.258], ["F", "3a", 0.0236, 0.7571, 0.9795], ["F", "3a", 0.1021, 0.4226, 0.8353], ["F", "3a", 0.135, 0.0317, 0.8225], ["F", "3a", 0.1465, 0.3552, 0.309], ["F", "3a", 0.1517, 0.5061, 0.0809], ["F", "3a", 0.2959, 0.2314, 0.1358], ["F", "3a", 0.4334, 0.0722, 0.0137], ["F", "3a", 0.4143, 0.2658, 0.469], ["F", "3a", 0.548, 0.225, 0.7568], ["F", "3a", 0.5462, 0.2362, 0.2503]], "relaxed_in": "r²SCAN+U (U = 1 eV on V)", "starting_structure": "a calculated one from the Materials Project"}, "values": {"magnetic_order": "ferrimagnetic", "kind_of_order_is_decided_in_this_method": true, "net_moment_μB_per_formula_unit": 0.0, "site_moments_μB": {"V1": 2.21, "V2": -2.22}, "list_of_orders": [{"order": "the ground state's order (spins opposed in all of the V1–V2 pairs at 3.20 Å, all at 3.39 Å, all at 5.66 Å and all at 5.91 Å)", "energy_meV_per_magnetic_atom": -14.4}, {"order": "spins opposed in all of the V1–V2 pairs at 3.20 Å, all at 3.39 Å, 1/3 at 5.66 Å and 1/3 at 5.91 Å", "energy_meV_per_magnetic_atom": -14.4}, {"order": "spins opposed in all of the V1–V2 pairs at 3.20 Å, 1/3 at 3.39 Å, 1/3 at 5.66 Å and all at 5.91 Å", "energy_meV_per_magnetic_atom": -10.3}, {"order": "spins opposed in all of the V1–V2 pairs at 3.20 Å, 1/3 at 3.39 Å, 1/3 at 5.66 Å and 1/3 at 5.91 Å", "energy_meV_per_magnetic_atom": -10.3}, {"order": "parallel spins", "energy_meV_per_magnetic_atom": 0}]}, "ground_state": {"method": "r²SCAN+U", "program": "dft", "energy_above_hull_meV_per_atom": 44}, "notes_on_the_results": {"notes": ["By their coarse meshes of k-points, the list's energies can be several meV off.", "Its opposed V moments are equal, as in an antiferromagnet, and it counts as ferrimagnetic only because no symmetry relates their sites. Spins are opposed in all of the V1–V2 pairs at 3.14 Å and in all at 3.35 Å.", "This is the lowest state found from 21 collinear starts. The list's distances and energies, per V, are from rougher runs with fewer k-points, on the structure relaxed from parallel spins. With the two compared states relaxed and with the full k-points, this state lies 18.5 meV per V below parallel spins. The list leaves out further states, from −9.6 up."]}}